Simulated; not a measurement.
{"formula": "Tl5AsSe", "space_group": "P2_1/m", "property": "relaxed structure and formation energy", "method": {"name": "r²SCAN+rVV10", "program": "our DFT code", "known_error": "On layered crystals in our tests, it missed measured formation enthalpies by 0.08 eV per atom and volumes by 1.9% on average. Its competing phases and elements may have used any of our builds. Put on one zero, their energies agreed within 0.13 meV per atom in nine of ten, but about one magnetic run in fifty ended in another state."}, "notes": ["A learned potential took the relaxation's first steps, and DFT finished it. No distortion of lower symmetry was looked for, except any that an order of spins or orbitals brings, so the crystal may be unstable against one.", "The values with spin–orbit coupling rest on a further run, with no atom moved. All the others leave it out. In our tests on six compounds, our DFT code and VASP differed by 0.01 eV per atom on average in the coupling's effect on the formation energy.", "The hull is built from a list of measured and predicted phases of these elements, in the same method. Most of those were relaxed by a learned potential and then loosely by DFT, which in a few left the potential's cell as it was.", "Without spin–orbit coupling, which lowers free atoms of Tl, Pb, Bi and Po, the cohesive energy is too high.", "The states at the Fermi level are averaged over about 0.1 eV.", "A label such as Tl1 counts that element's sites, in the structure's order.", "The formation energy is relative to hcp Tl, grey As and trigonal Se.", "Our list of phases has no other structure of this formula, so none was compared."], "structure": {"cell": {"a": 7.923, "b": 4.279, "c": 12.578, "beta": 88.86}, "sites": [["Tl", "2e", 0.0527, 0.25, 0.1712], ["Tl", "2e", 0.3196, 0.25, 0.8014], ["Tl", "2e", 0.3767, 0.25, 0.3871], ["Tl", "2e", 0.7097, 0.25, 0.9777], ["Tl", "2e", 0.8283, 0.25, 0.4104], ["As", "2e", 0.4375, 0.25, 0.1529], ["Se", "2e", 0.8983, 0.25, 0.6427]], "relaxed_in": "r²SCAN+rVV10", "before_relaxation": {"source": "a calculated one from the Alexandria database", "space_group": "P2_1/m", "cell": {"a": 8.133, "b": 4.367, "c": 12.922, "beta": 90.12}, "sites": [["Tl", "2e", 0.0554, 0.25, 0.1747], ["Tl", "2e", 0.3295, 0.25, 0.802], ["Tl", "2e", 0.375, 0.25, 0.3842], ["Tl", "2e", 0.7055, 0.25, 0.9824], ["Tl", "2e", 0.8341, 0.25, 0.4113], ["As", "2e", 0.4304, 0.25, 0.1517], ["Se", "2e", 0.8985, 0.25, 0.6435]]}}, "values": {"formation_energy_eV_per_atom": -0.165, "energy_above_hull_meV_per_atom": 29, "cohesive_energy_eV_per_atom": 2.67, "band_gap_eV": 0.0, "states_at_fermi_level_per_eV_per_atom": 0.18, "unenhanced_sommerfeld_coefficient_mJ_per_K2_per_mol_of_atoms": 0.43, "density_g_per_cm3": 9.16, "volume_Å3_per_atom": 30.45, "magnetic_order": "none", "formation_energy_with_spin_orbit_eV_per_atom": -0.116, "band_gap_with_spin_orbit_eV": 0.0, "states_at_fermi_level_with_spin_orbit_per_eV_per_atom": 0.21, "dimensions_of_bonding": 2, "is_polar": false, "nearest_neighbours_Å": {"Tl–As": 2.94, "Tl–Se": 2.98}, "neighbours": {"Tl1": "1 As at 3.05 Å, 2 Se at 3.20 Å and 7 Tl at 3.39 to 3.77 Å", "Tl2": "2 As at 2.94 Å (93° apart) and 6 Tl (2 at 3.51, 2 at 3.63 and 2 at 3.65 Å)", "Tl3": "1 As at 2.98 Å, 2 Se at 3.08 Å and 4 Tl (1 at 3.60, 2 at 3.68 and 1 at 3.77 Å)", "Tl4": "3 As (2 at 2.95 and 1 at 3.05 Å) and 5 Tl (2 at 3.39, 2 at 3.51 and 1 at 3.68 Å)", "Tl5": "3 Se (1 at 2.98 and 2 at 3.11 Å) and 6 Tl at 3.46 to 3.68 Å", "As": "7 Tl at 2.94 to 3.05 Å", "Se": "7 Tl at 2.98 to 3.20 Å"}, "lowest_mixture_of_other_formulas": [{"formula": "Tl2As", "space_group": "C2/m", "share_of_atoms": 0.429, "formation_energy_eV_per_atom": -0.029, "structure_is_by_analogy": true}, {"formula": "Tl2Se", "space_group": "P3", "share_of_atoms": 0.429, "formation_energy_eV_per_atom": -0.424, "structure_is_by_analogy": true}, {"formula": "Tl", "share_of_atoms": 0.143}], "energy_above_that_mixture_meV_per_atom": 29}, "notes_on_the_results": {"notes": ["Through its 0 to 3 As and 0 to 3 Se, each Tl shares a face with 0 to 1 Tl, edges with 1 to 4 Tl, and corners with 10 to 13 Tl (Tl–As/Se–Tl 69 to 161°).", "The strongest bonds, judged by their lengths, form layers, and the shortest contact between those is Tl–Tl at 3.60 Å.", "No moments survive from a start with parallel spins.", "It has no gap, as the valence and conduction bands overlap, by at least 0.64 eV.", "With spin–orbit coupling it has no gap, as the valence and conduction bands overlap by at least 0.70 eV. Without it there is none, as they overlap by at least 0.64 eV. The two overlaps come from different k-points, so a change in them needn't all be the coupling's."]}, "run_times": {"relaxation_and_ground_state": ["The learned potential PET-MAD, first guess at the structure, which DFT may not use (14 atoms): 11 s on 4 vCPUs (Intel Xeon).", "Our DFT code, r²SCAN+rVV10 single point (14 atoms, 24 k-points, spin-polarised): 56 s on 4 vCPUs (Intel Xeon).", "Our DFT code, r²SCAN+rVV10 single point, 2 runs (14 atoms, 72 k-points, light settings): 7 s (spin-polarised) and 8 s on 16 vCPUs.", "Our DFT code, r²SCAN+rVV10 relaxation, 2 runs (14 atoms): 21 s (210 k-points, 5 steps) and 39 s (100 k-points, 8 steps) on 16 vCPUs.", "Our DFT code, r²SCAN+rVV10 single point with band energies, 3 runs (14 atoms, 120 k-points): from 14 s (bands at 8 k-points) to 37 s (bands at 21 k-points) on 16 vCPUs (Intel Xeon), summing to 87 s.", "Our DFT code, r²SCAN+rVV10 single point with density of states (14 atoms, 48 k-points, 384-point k-mesh for the density of states): 11 s on 16 vCPUs (AMD EPYC).", "Our DFT code, r²SCAN+rVV10+SOC single point with density of states (14 atoms, 48 k-points, 384-point k-mesh for the density of states): 2.8 min on 16 vCPUs (Intel Xeon).", "Our DFT code, r²SCAN+rVV10+SOC single point with band energies (14 atoms, 48 k-points, bands at 14 k-points): 36 s on 16 vCPUs (Intel Xeon).", "Together these used 1.8 vCPU-hours."]}}